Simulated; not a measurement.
{"formula": "Rb2Hg3Te4", "space_group": "Pbcn", "property": "effective masses", "method": {"name": "r²SCAN+rVV10 without spin–orbit coupling or phonons, as the bare bands' conductivity masses, averaged over each edge's carriers at 300 K", "program": "The DFT code and BoltzTraP2 26.3.1", "known_error": "In our tests against HSE06 with spin–orbit coupling, r²SCAN's mean masses were 8% off for the electrons of 12 semiconductors and 13% off for the holes of nine, which were mostly too light."}, "notes": ["A carrier's mass is the harmonic mean over directions.", "The distance to the next band is the least at one k-point, among the states within 0.1 eV of the edge.", "A density-of-states mass gives the effective density of states at 300 K, and can lie under the conductivity mass where a band isn't parabolic.", "Spin–orbit coupling on its heavy atoms can change the masses markedly.", "The remaining notes are on the crystal's structure and ground state.", "The gap in r²SCAN+rVV10 is typically 20 to 30% too narrow, by our tests.", "With spin–orbit coupling a gap in r²SCAN+rVV10 is usually too narrow, so it needn't be nearer the real one than the gap without."], "caution": "The crystal's structure or ground state is in some doubt; see the notes after the results.", "values": {"electron_mass_mₑ": 0.2, "electron_masses_by_direction_mₑ": {"along c": 0.15, "along b": 0.19, "along a": 0.29}, "electron_density_of_states_mass_mₑ": 0.19, "effective_density_of_conduction_states_at_300_K_per_cm3": 2.1e+18, "conduction_bottom_at": "Γ", "distance_to_the_next_conduction_band_eV": 0.2, "hole_mass_mₑ": 2.1, "hole_masses_by_direction_mₑ": {"along c": 1.5, "along a": 2.5, "along b": 2.6}, "hole_density_of_states_mass_mₑ": 1.8, "effective_density_of_valence_states_at_300_K_per_cm3": 6.3e+19, "valence_top_at": "Γ", "distance_to_the_next_valence_band_eV": 0.0}, "structure": {"cell": {"a": 12.15, "b": 7.313, "c": 14.435}, "sites": [["Rb", "8d", 0.1341, 0.1581, 0.0444], ["Hg", "4c", 0, 0.3958, 0.25], ["Hg", "8d", 0.1548, 0.1598, 0.7519], ["Te", "8d", 0.0762, 0.3602, 0.6085], ["Te", "8d", 0.1554, 0.1652, 0.3439]], "relaxed_in": "r²SCAN+rVV10", "starting_structure": "a calculated one from the Materials Project"}, "ground_state": {"method": "r²SCAN+rVV10", "program": "dft", "energy_above_hull_meV_per_atom": 0, "magnetic_order": "none"}, "notes_on_the_results": {"notes": ["The remaining notes are on the crystal's structure and ground state.", "The ground state's band edges weren't searched for again with spin–orbit coupling, so its gap with that may be too wide."]}, "run_times": {"this_property": ["r²SCAN+rVV10 single point with band energies, 6 runs (36 atoms, 8 k-points): from 34 s (bands at 16 k-points) to 7.7 min (bands at 320 k-points) on 16 vCPUs, summing to 19 min.", "BoltzTraP2, band interpolation and Boltzmann transport (36 atoms, 13 bands, 348 irreducible k-points): 7 s on 4 vCPUs (Intel Xeon).", "Together these used 5.0 vCPU-hours."]}}